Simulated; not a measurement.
{"title": "Diffusion of Sn through TaC, by C vacancies", "series": ["Guests in TaC, on the C site", "Sn in conducting carbides, on a non-metal's site"], "method": "Plane-wave PAW DFT in our DFT code, in a neutral periodic cell of the ideal crystal, of fixed size, at 0 K, with no zero-point energy or spin–orbit coupling. The learned potential PET-OMat-S 1.0 proposed starting structures, and gives none of the values. r²SCAN relaxed them with quicker settings: a 2×2×2 k-mesh, a smearing of 0.2 eV, coarser grids, larger cores for a host's late metals, and plane waves that fade out around 390 eV. r²SCAN's energies are single points at those structures, on a 5×5×5 mesh (interpolated from a coarser one) with that cutoff at 390 eV and a search for lower electronic and magnetic states, and are extrapolated from a smearing of 0.1 eV to none. PBEsol, RPBE and optB86b-vdW gave single points on the coarse mesh, with spin only where r²SCAN has moments and with those structures stretched to each one's own lattice, and take r²SCAN's correction for the mesh. Tantalum has 13 valence electrons.", "search": "The potential found 5 forms and tried 57 paths between them. r²SCAN then made 6 relaxations, screened the saddles that could matter by single points, and made 2 climbing-image elastic bands, from bent starts. No saddle's vibrations were calculated. The search allows one vacancy, within 5.7 Å of the guest, and at most one host atom on a wrong site, so it leaves out clusters of vacancies. This is diffusion through the perfect lattice, while in a real film grain boundaries are often much faster.", "definitions": "The migration barrier is the highest saddle of the lowest path found on which the guest can travel without end, over the defect's lowest form. The pair has to travel as a whole, so the vacancy must also get round the guest, or leave it and come back. A binding energy is positive where the two attract. The activation energies are the highest saddle over the lone guest on its site, with and without the cost of making the vacancy, and hold at low temperature while few guests are paired. But where a vacancy costs less than the binding energy, most guests on these sites are paired in equilibrium, so the one with equilibrium vacancies counts from the pair, and equals the migration barrier. Clusters aren't allowed for. A guest that prefers another sort of site has to pay that difference too. A removed host atom goes to a reservoir at either of two limits. Each is where the host meets that pure element (body-centred cubic Ta; diamond) or, if that comes first, where the other element's vacancies cost nothing. Each method has its own limits, which are named as in r²SCAN. These are outer bounds, which ignore antisites, the host's other compounds and any that the guest would form. A relaxation volume is by how much the defect would swell a free crystal, and directions are on the conventional cell's three axes.", "known_errors": "Against measurements, the main method's activation energies with equilibrium vacancies, taken at a pure element's chemical potential or midway between the two and not at these records' narrower limits, were 51% off on average (2.25 eV, and at worst 101% too high, for Mo in MoSi₂) for 10 cases in TiC, ZrC, NbC, NiAl, MoSi₂, TiSi₂, CoSi₂ and TiN, and 9 were too high. That misses our mark for the values. The other functionals erred alike. The cell's size and the search's limits explain a part. The rest, which wasn't tested, is probably that real samples are off stoichiometry, and diffuse by clusters of defects or along boundaries. So diffusion in a real film may be many decades faster. The barrier wasn't checked apart from the other terms. In tests, a final mesh 1.6 times as dense moved 9 barriers by 0.01 eV on average (0.4% of their size, and 0.03 eV at most), and 21 vacancies' formation energies by 0.03 eV on average (1.4% of their size, and 0.13 eV at most). Cells of twice the size moved 14 barriers by 0.09 eV on average (3.0% of their size, and 0.39 eV at most), and 12 vacancies' formation energies by 0.07 eV on average (2.3% of their size, and 0.29 eV at most). VASP in our DFT code's place moved 7 barriers by 0.01 eV on average (0.3% of their size, and 0.02 eV at most), and 4 vacancies' formation energies by 0.01 eV on average (0.3% of their size, and 0.02 eV at most). The search can miss a lower path or form. Of 53 routes that a test searched again, twice as hard and with other potentials, 4 ended with a saddle or a resting form over 0.1 eV lower, and 2 with one that much higher, by up to 23% of the barrier. Binding energies are less sure in proportion. The denser mesh moved 7 of them by 0.03 eV on average (9% of their size, and 0.06 eV at most), and the larger cells moved 10 by 0.04 eV (10%, and 0.14 eV at most).", "host": {"name": "TaC", "structure": "rock salt", "space_group": "Fm-3m (225)", "r²SCAN lattice constants, Å": [4.462, 4.462, 4.462], "r²SCAN bulk modulus, GPa": 336, "supercell": "128 sites, at least 12.62 Å from their images", "formation energy, eV per atom": {"r²SCAN": -0.74, "PBEsol": -0.68, "RPBE": -0.65, "optB86b-vdW": -0.7}, "r²SCAN mean Bader charges, e": {"Ta": 2.01, "C": -2.01}, "r²SCAN chemical potentials, in eV from the pure elements'": {"Ta-rich (where C vacancies cost nothing)": {"Ta": -0.85, "C": -0.63}, "C-rich": {"Ta": -1.48, "C": 0.0}}}, "values": {"migration barrier, eV": {"r²SCAN": 3.39, "PBEsol": 3.34, "RPBE": 3.11, "optB86b-vdW": 3.39}, "vacancy's formation energy, eV": {"against pure C": {"r²SCAN": 0.63, "PBEsol": 0.43, "RPBE": 0.42, "optB86b-vdW": 0.6}, "Ta-rich (where C vacancies cost nothing)": {"r²SCAN": 0.0, "PBEsol": 0.0, "RPBE": 0.0, "optB86b-vdW": 0.0}, "C-rich": {"r²SCAN": 0.63, "PBEsol": 0.43, "RPBE": 0.42, "optB86b-vdW": 0.6}}, "activation energy with equilibrium vacancies, eV": {"Ta-rich (where C vacancies cost nothing)": {"r²SCAN": 3.39, "PBEsol": 3.34, "RPBE": 3.11, "optB86b-vdW": 3.39}, "C-rich": {"r²SCAN": 3.7, "PBEsol": 3.51, "RPBE": 3.25, "optB86b-vdW": 3.66}}, "binding energy of the lowest pair, eV": {"r²SCAN": 0.32, "PBEsol": 0.26, "RPBE": 0.27, "optB86b-vdW": 0.33}, "activation energy at a fixed concentration of vacancies, eV": {"r²SCAN": 3.07, "PBEsol": 3.08, "RPBE": 2.84, "optB86b-vdW": 3.06}, "r²SCAN binding energy of a pair 5.46 Å apart, partly with the quicker settings, eV": 0.15, "the path's highest hop that moves the guest": {"in which": "the guest moves 2.94 Å", "its top over the lowest pair, eV": {"r²SCAN": 3.15, "PBEsol": 3.19, "RPBE": 2.98, "optB86b-vdW": 3.22}}, "directions": "That barrier is for travel in all three dimensions.", "agreement": "r²SCAN, PBEsol, RPBE and optB86b-vdW put the migration barrier from 3.11 to 3.39 eV, a spread of 8% of r²SCAN's value."}, "rates": {"about": "Each is log₁₀ of a rate in s⁻¹, as ν exp(−E/kT) with that functional's energy. ν is 11 THz, the frequency in a sine-shaped well of the limiting hop's r²SCAN height, length and mass. That leaves out the entropy and the number of equivalent hops, which can add two or more decades, and an error of 0.1 eV is 0.75 decades at 400 °C.", "one pair's passages over the highest saddle": {"100 °C": {"r²SCAN": -32.8, "PBEsol": -32.1, "RPBE": -29.0, "optB86b-vdW": -32.8}, "400 °C": {"r²SCAN": -12.4, "PBEsol": -12.0, "RPBE": -10.2, "optB86b-vdW": -12.4}, "800 °C": {"r²SCAN": -2.9, "PBEsol": -2.6, "RPBE": -1.6, "optB86b-vdW": -2.9}}}, "the lowest form, in r²SCAN": {"form": "The guest is on a site of C, 0.17 Å from its centre. Empty site: C (4.3 Å from the guest).", "guest's nearest atoms' distances, Å": {"Ta": [2.52, 2.52, 2.52, 2.53, 2.53, 2.59], "C": [3.05, 3.05, 3.06, 3.06, 3.17, 3.18, 3.18, 3.18]}, "guest's Bader charge, e": -0.66, "guest's Bader volume, Å³": 17.8, "guest's moment, μB": 0.0, "relaxation volume, Å³": 16.4, "atoms around the guest (x y z from it, Å)": "Ta 2.52 -0.01 -0.01; Ta -0.20 2.52 -0.01; Ta -0.20 -0.01 2.52; Ta -0.19 -2.52 0.01; Ta -0.19 0.01 -2.52; Ta -2.59 -0.01 -0.01; C 2.08 -0.01 2.23; C 2.08 2.23 -0.01; C 2.08 -2.24 0.00; C 2.08 0.00 -2.24; C -0.17 2.24 2.24; C -0.16 -2.25 -2.25; C -0.16 -2.25 2.25; C -0.16 2.25 -2.25; C -2.40 -0.01 2.25; C -2.40 2.25 -0.01; C -2.40 -2.26 0.00; C -2.40 0.00 -2.26"}, "the highest saddle, in r²SCAN": {"on a hop in which": "an atom of C moves 3.16 Å", "that atom's nearest atoms' distances, Å": {"Ta": [2.02, 2.04, 2.19, 2.52], "Sn": [2.07], "C": [2.48]}, "guest's nearest atoms' distances, Å": {"C": [2.07], "Ta": [2.51, 2.52, 2.54, 2.54, 2.56, 2.56]}, "guest's Bader charge, e": -0.26, "guest's Bader volume, Å³": 16.3, "guest's moment, μB": 0.0, "relaxation volume, Å³": 23.5, "atoms around the guest (x y z from it, Å)": "C -1.22 0.85 1.44; Ta -0.02 -2.51 -0.03; Ta 2.52 0.04 -0.02; Ta -0.05 0.07 -2.53; Ta -0.13 2.53 -0.08; Ta -2.56 0.09 -0.11; Ta 0.17 -0.13 2.55; C -2.26 -2.16 -0.01; C 2.22 -2.21 -0.03; C 2.18 2.27 -0.01; C 2.20 0.04 -2.25; C -0.03 -2.19 -2.26; C -0.01 -2.23 2.24; C 2.27 0.02 2.24; C -0.04 2.29 -2.26; C -2.29 0.04 -2.28; C -2.37 2.38 -0.13"}, "path": {"about": "Energies here are r²SCAN's with the quicker settings, over form A, which is the lowest with the final ones. These hops can be repeated without end, and each round advances the guest by 1.58 Å along [1 0 -1] on average.", "forms": {"A": {"energy, eV": 0.0, "form": "The guest is on a site of C, 0.17 Å from its centre. Empty site: C (4.3 Å from the guest)."}, "B": {"energy, eV": 0.2, "form": "The guest is on a site of C, 0.11 Å from its centre. Empty site: C (3.0 Å from the guest)."}}, "hops": [{"from": "B", "to": "B", "in which": "an atom of C moves 3.16 Å", "top, eV": 3.26}, {"from": "B", "to": "B", "in which": "the guest moves 2.94 Å", "top, eV": 2.99}]}, "run_times": ["r²SCAN relaxation of the perfect supercell, in our DFT code (128 atoms): 65 s on 16 vCPUs (AMD EPYC).", "r²SCAN single points at the full cutoff, on the fine mesh with a search for lower electronic states, and on the coarse mesh, in our DFT code, 6 runs (127 to 128 atoms): 578 to 1,077 s each on 16 vCPUs (AMD EPYC, AMD EPYC 9755, Intel Xeon).", "single points in PBEsol, RPBE, optB86b-vdW, in our DFT code, 4 runs (127 to 128 atoms): 100 to 457 s each on 8 vCPUs (AMD EPYC, Intel Xeon).", "relaxations of a reference crystal or molecule in each functional, in our DFT code, 8 runs (1 to 8 atoms): 4 to 49 s each on 8 vCPUs (AMD EPYC).", "a search for forms and paths with the learned potential PET-OMat-S 1.0, which only proposes structures (127 atoms): 925 s on 8 vCPUs (Intel Xeon).", "a stretch of the search for the lowest path, which is many r²SCAN relaxations and elastic bands, in our DFT code (127 atoms): 739 s on 16 vCPUs (AMD EPYC).", "a search for single sites' forms with the learned potential PET-OMat-S 1.0, which only proposes structures, 2 runs (127 to 128 atoms): 88 to 240 s each on 4 vCPUs (Intel Xeon).", "r²SCAN relaxations of one site, in our DFT code, 2 runs (127 to 128 atoms): 63 to 109 s each on 8 vCPUs (AMD EPYC, Intel Xeon)."]}